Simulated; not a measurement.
{"formula": "Na3GaF6", "space_group": "R-3", "property": "effective masses", "method": {"name": "r²SCAN without spin–orbit coupling or phonons, as the bare bands' conductivity masses, averaged over each edge's carriers at 300 K", "program": "The DFT code and BoltzTraP2 26.3.1", "known_error": "We have no test on bands as narrow as its holes', whose masses depend strongly on the functional, and whose real carriers often hop as small polarons, while in our tests the electrons' masses of 12 semiconductors were 8% off HSE06's."}, "notes": ["A carrier's mass is the harmonic mean over directions.", "The distance to the next band is the least at one k-point, among the states within 0.1 eV of the edge.", "Values are capped at 50 mₑ. A heavier mass is only rough, and the interpolation's noise can make it far too light.", "Coordinates of k are in the reciprocal axes of the conventional cell.", "The remaining notes are on the crystal's structure and ground state.", "The gap of a halide in r²SCAN is typically 25 to 35% too narrow, by our tests."], "structure": {"cell": {"a": 5.624, "c": 13.659}, "sites": [["Na", "3a", 0, 0, 0], ["Na", "6c", 0, 0, 0.2746], ["Ga", "3b", 0, 0, 0.5], ["F", "18f", 0.0439, 0.4151, 0.2483]], "relaxed_in": "r²SCAN", "starting_structure": "a calculated one from the Open Quantum Materials Database"}, "values": {"electron_mass_mₑ": 0.58, "electron_masses_by_direction_mₑ": {"in the ab plane": 0.58, "along c": 0.57}, "electron_density_of_states_mass_mₑ": 0.58, "effective_density_of_conduction_states_at_300_K_per_cm3": 1.1e+19, "conduction_bottom_at": "Γ", "distance_to_the_next_conduction_band_eV": 4.49, "hole_mass_mₑ": "over 50", "hole_masses_by_direction_mₑ": {"in the ab plane": "over 50", "along c": "over 50"}, "hole_density_of_states_mass_mₑ": "over 50", "valence_top_at": "zone-boundary point k = (0.5, 0, 0.5)", "distance_to_the_next_valence_band_eV": 0.0}, "ground_state": {"method": "r²SCAN", "program": "dft", "energy_above_hull_meV_per_atom": 13, "magnetic_order": "none"}, "notes_on_the_results": {"notes": ["Holes, whose edge lies at the zone-boundary point k = (0.5, 0, 0.5): 56 mₑ in the ab plane and 53 along c, with a harmonic mean of 55. Their density-of-states mass, with all bands and valleys, is 62 mₑ. At the edge's own wavevector, the next band lies 0.03 eV lower. Among the states within 0.1 eV of the edge, that vertical distance falls to zero.", "The remaining notes are on the crystal's structure and ground state.", "The crystal lies 13 meV per atom above another structure of this formula, one built by analogy with a form of Na₃AlF₆, in space group P2_1/c."]}, "run_times": {"this_property": ["r²SCAN single point with band energies, 3 runs (10 atoms, 4×4×4 k-mesh): from 5 s (bands at 1 k-point) to 10 s (bands at 74 k-points) on 4 vCPUs (Intel Xeon), summing to 24 s.", "r²SCAN single point with band energies, 3 runs (10 atoms, 4×4×4 k-mesh): from 7 s to 13 s (both of those: bands at 320 k-points) on 16 vCPUs (Intel Xeon), summing to 29 s.", "BoltzTraP2, band interpolation and Boltzmann transport (10 atoms, 11 bands, 317 irreducible k-points): 12 s on 4 vCPUs (AMD EPYC).", "Together these used 10 vCPU-minutes."]}}